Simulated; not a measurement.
{"formula": "Ti3CuGa3", "space_group": "C2/m", "property": "magnetic moments under pressure", "method": {"name": "r²SCAN, from cells of slightly less and more volume with the shape and atoms relaxed, at 0 K", "program": "dft", "known_error": "In our tests of r²SCAN on three strongly magnetic metals, the net moment's fall with pressure was within 12% of the measured one in two of them, but three times too small in YFe₂, and in 29 crystals whose d ln m/d ln V was 1 or more, another meta-GGA found no magnetic order in half, and typically differed by a factor of two in the rest."}, "caution": "The crystal's structure or ground state is in some doubt; see the notes after the results.", "values": {"log_moment_slope_with_log_volume": 6.8, "hydrostatic_bulk_modulus_GPa": 124}, "structure": {"cell": {"a": 10.31, "b": 3.11, "c": 14.071, "beta": 107.65}, "sites": [["Ti", "4i", 0.0188, 0, 0.137], ["Ti", "4i", 0.1365, 0, 0.4266], ["Ti", "4i", 0.2573, 0, 0.7281], ["Cu", "4i", 0.2909, 0, 0.1311], ["Ga", "4i", 0.3657, 0, 0.9783], ["Ga", "4i", 0.3937, 0, 0.4253], ["Ga", "4i", 0.4833, 0, 0.2793]], "relaxed_in": "r²SCAN", "starting_structure": "a calculated one from the Alexandria database"}, "ground_state": {"method": "r²SCAN", "program": "dft", "energy_above_hull_meV_per_atom": 66, "magnetic_order": "antiferromagnetic"}, "notes_on_the_results": {"notes": ["With 2% less and more volume (steps of 0.02 in ln V), and the shape and atoms relaxed, in the same magnetic order, the pressure changes by +2.58 and −2.36 GPa, which is a bulk modulus of 124 GPa. Each 1% of volume changes a by 0.31%, b by 0.48% and c by 0.23%, and the angles too.", "The integral of the spin density's size, which is 0.17 μB per atom, changes by −14.03% when squeezed and by +13.15% when stretched, so d ln m/d ln V is 6.80.", "The remaining notes are on the crystal's structure and ground state.", "Only some starts reach its moments, and DFT often gives such a metal moments that the real one lacks, so this one's may not be real."]}, "run_times": {"this_property": ["r²SCAN relaxation in a fixed cell, 11 runs (28 atoms, 216 k-points, spin-polarised): from 93 s (2 steps) to 15 min (4 steps) on 16 vCPUs, summing to 54 min."]}}